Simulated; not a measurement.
{"formula": "Tl2Ba2CuO6", "space_group": "I4/mmm", "property": "magnetic moments under pressure", "method": {"name": "r²SCAN, from cells of slightly less and more volume with the shape and atoms relaxed, at 0 K", "program": "dft", "known_error": "In our tests of r²SCAN on three strongly magnetic metals, the net moment's fall with pressure was within 12% of the measured one in two of them, but three times too small in YFe₂, and in 29 crystals whose d ln m/d ln V was 1 or more, another meta-GGA found no magnetic order in half, and typically differed by a factor of two in the rest."}, "notes": ["The values leave out spin–orbit coupling.", "The remaining notes are on the crystal's structure and ground state.", "A measured crystal that otherwise matches it is reported with a distortion to a lower symmetry, which the calculated one lacks.", "Without a U, r²SCAN can turn an insulating oxide or halide with moments into a metal.", "r²SCAN can give a metal moments that are too large, or that the real one lacks, and can choose the wrong order."], "structure": {"cell": {"a": 3.864, "c": 23.587}, "sites": [["Tl", "4e", 0, 0, 0.2021], ["Ba", "4e", 0, 0, 0.4193], ["Cu", "2a", 0, 0, 0], ["O", "4c", 0, 0.5, 0], ["O", "4e", 0, 0, 0.1176], ["O", "4e", 0, 0, 0.2886]], "relaxed_in": "r²SCAN", "starting_structure": "a calculated one from the Materials Project"}, "values": {"log_moment_slope_with_log_volume": 1.7, "hydrostatic_bulk_modulus_GPa": 81.8}, "ground_state": {"method": "r²SCAN", "program": "dft", "energy_above_hull_meV_per_atom": 0, "magnetic_order": "antiferromagnetic"}, "notes_on_the_results": {"notes": ["With 2% less and more volume (steps of 0.02 in ln V), and the shape and atoms relaxed, in the same magnetic order, the pressure changes by +1.71 and −1.56 GPa, which is a bulk modulus of 81.8 GPa. Each 1% of volume changes a by 0.33% and c by 0.34%.", "The integral of the spin density's size, which is 0.06 μB per atom, changes by −4.08% when squeezed and by +2.73% when stretched, so d ln m/d ln V is 1.70."]}, "run_times": {"this_property": ["r²SCAN relaxation in a fixed cell, 6 runs (22 atoms, 270 k-points, spin-polarised): from 31 s (2 steps) to 67 s (5 steps) on 16 vCPUs (AMD EPYC), summing to 4.8 min."]}}